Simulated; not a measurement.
{"material": "Ir(111) on TiSi₂(111) (C49 structure)", "family": "metal films on ceramics with which they would react", "design": {"metal": "Ir(111)", "substrate": "C49-TiSi2(111)"}, "interface": "Ir(111) on TiSi₂(111) (C49 structure)", "metal_structure": "fcc", "model": "A clean film on a clean face, at 0 K. It is strained to a common cell with at least six of its atoms to a layer, and never to a smaller one or a multiple of that, even where the two lattices match, so it usually meets the face at many different sites. The work of adhesion is the work to part them, or twice the metal's surface energy if that is less. The contact angle follows from it by the Young–Dupré equation.", "method": "r²SCAN+rVV10 with PAW at 450 eV, in the DFT code. The learned potential PET-MAD searched for the face's reconstruction and the film's placing, and DFT relaxed the lowest that it found, with the ceramic's lower half held and the film's outer layers rigid. There is no dipole correction. Each material's crystal and surface energy, and an insulator's band edges, were calculated once beforehand, and aren't among this design's timed runs.", "check_against_measurements": {"summary": "This method failed its check. On 45 pairs that would react, changes in the work of adhesion were 1.3 J/m² from those of liquid drops, mostly read at second hand, where 0.45 was allowed and predicting none gives 0.94. Under half of the large changes had the right sign. The drops' works were divided by 0.78, for temperature. A real drop lies on the products of its reaction, while this film lies on the unreacted crystal. The angle was not scored, and the height and any barrier are unchecked.", "properties": {}}, "work_of_adhesion_J_per_m2": 4.34, "work_to_part_J_per_m2": 4.34, "work_to_part_before_sides_relax_J_per_m2": 5.01, "work_to_part_by_PET_MAD_J_per_m2": 3.7, "given_back_as_sides_relax_J_per_m2": {"film": 0.32, "ceramic": 0.35}, "contact_angle_degrees": 60, "metal_surface_energy_J_per_m2": 2.91, "ceramic_surface_energy_mean_of_both_faces_J_per_m2": 1.95, "first_layer_above_highest_ceramic_atom_angstrom": 1.72, "first_layer_to_nearest_ceramic_atom": {"Ir–Si": {"least_angstrom": 2.28, "mean_angstrom": 2.4, "film_atoms": 16, "film_atoms_near_the_least": 16, "near_means_within_angstrom": 0.35}, "Ir–Ti": {"least_angstrom": 2.64, "mean_angstrom": 3.18, "film_atoms": 16, "film_atoms_near_the_least": 7, "near_means_within_angstrom": 0.35}}, "in_the_top_angstrom_of_a_cell_of_the_bare_face": "3 Si and 1 Ti", "area_angstrom2": 102.9, "film_principal_strains": [0.0491, -0.0367], "angle_as_laid_between_film_shortest_in_plane_bond_and_face_shortest_repeat_degrees": 17.8, "k_mesh": [4, 2, 1], "crystals": ["TiSi₂ is indexed in Cmcm, with a = 3.521 Å, b = 13.469 Å, c = 3.562 Å, as DFT relaxed it. It started from the Materials Project's entry mp-1077503, which PET-MAD relaxed first."], "structure_relaxed_by_PET_MAD": {"cell_angstrom": [[-6.961, 0.0, 0.0], [-2.672, -14.788, 0.0], [0.0, 0.0, 28.477]], "elements": ["Si", "Si", "Si", "Ti", "Ti", "Ti", "Ti", "Ti", "Ti", "Si", "Si", "Si", "Si", "Si", "Si", "Si", "Si", "Si", "Si", "Si", "Si", "Ti", "Ti", "Ti", "Ti", "Ti", "Ti", "Si", "Si", "Si", "Si", "Si", "Si", "Si", "Si", "Si", "Si", "Si", "Si", "Ti", "Ti", "Ti", "Ti", "Ti", "Ti", "Si", "Si", "Si", "Si", "Si", "Si", "Si", "Si", "Si", "Si", "Si", "Si", "Ti", "Ti", "Ti", "Ti", "Ti", "Ti", "Si", "Si", "Si", "Si", "Si", "Si", "Si", "Si", "Si", "Ir", "Ir", "Ir", "Ir", "Ir", "Ir", "Ir", "Ir", "Ir", "Ir", "Ir", "Ir", "Ir", "Ir", "Ir", "Ir", "Ir", "Ir", "Ir", "Ir", "Ir", "Ir", "Ir", "Ir", "Ir", "Ir", "Ir", "Ir", "Ir", "Ir", "Ir", "Ir", "Ir", "Ir", "Ir", "Ir", "Ir", "Ir", "Ir", "Ir", "Ir", "Ir", "Ir", "Ir", "Ir", "Ir", "Ir", "Ir", "Ir", "Ir", "Ir", "Ir", "Ir", "Ir", "Ir", "Ir", "Ir", "Ir", "Ir", "Ir", "Ir", "Ir", "Ir", "Ir"], "positions_angstrom": [[-8.08, -6.868, 5.5], [-7.189, -1.939, 5.5], [-8.971, -11.797, 5.5], [-2.115, -9.245, 5.846], [-1.224, -4.316, 5.846], [-3.006, -14.174, 5.846], [-5.698, -6.085, 6.572], [-4.807, -1.156, 6.572], [-6.589, -11.014, 6.572], [-6.574, -8.467, 6.356], [-5.683, -3.538, 6.356], [-7.465, -13.396, 6.356], [-3.274, -5.237, 7.154], [-2.384, -0.308, 7.154], [-4.165, -10.166, 7.154], [-3.721, -7.691, 7.19], [-2.83, -2.762, 7.19], [-4.612, -12.621, 7.19], [-8.089, -9.425, 8.098], [-7.198, -4.496, 8.098], [-8.98, -14.354, 8.098], [-1.303, -6.878, 8.179], [-0.412, -1.949, 8.179], [-2.194, -11.807, 8.179], [-5.633, -8.614, 8.912], [-4.742, -3.685, 8.912], [-6.524, -13.544, 8.912], [-5.685, -6.065, 9.05], [-4.794, -1.136, 9.05], [-6.576, -10.994, 9.05], [-3.253, -7.779, 9.744], [-2.362, -2.85, 9.744], [-4.144, -12.709, 9.744], [-2.817, -5.313, 9.746], [-1.926, -0.384, 9.746], [-3.708, -10.242, 9.746], [-7.277, -7.053, 10.522], [-6.394, -2.125, 10.516], [-8.189, -11.987, 10.474], [-8.302, -9.409, 10.657], [-7.401, -4.48, 10.686], [-9.191, -14.346, 10.656], [-4.737, -6.241, 11.457], [-3.851, -1.31, 11.434], [-5.619, -11.179, 11.4], [-5.751, -8.621, 11.49], [-4.876, -3.678, 11.51], [-6.683, -13.55, 11.46], [-2.367, -5.405, 12.265], [-1.488, -0.467, 12.189], [-3.256, -10.335, 12.226], [-2.836, -7.878, 12.217], [-1.94, -2.942, 12.203], [-3.72, -12.807, 12.178], [-7.244, -9.62, 13.048], [-6.335, -4.649, 13.189], [-8.132, -14.544, 13.153], [-7.368, -7.048, 13.047], [-6.493, -2.077, 13.04], [-8.263, -11.998, 12.939], [-4.805, -8.898, 13.903], [-3.863, -3.91, 13.899], [-5.695, -13.779, 13.79], [-4.97, -6.356, 14.279], [-4.141, -1.341, 14.415], [-6.162, -11.343, 14.415], [-2.333, -7.913, 14.562], [-1.614, -2.448, 14.531], [-3.515, -12.487, 14.536], [-1.375, -5.132, 14.552], [-0.603, -0.232, 14.504], [-2.19, -10.39, 14.561], [-9.654, -16.626, 16.275], [-11.798, -18.565, 16.311], [-11.361, -21.29, 16.387], [-10.964, -23.945, 16.395], [-14.214, -17.541, 16.292], [-13.821, -20.258, 16.299], [-13.473, -23.051, 16.384], [-13.091, -25.814, 16.416], [-9.968, -13.755, 16.443], [-16.229, -19.343, 16.334], [-15.88, -22.19, 16.004], [-15.49, -24.823, 16.327], [-15.128, -27.643, 16.312], [-12.087, -15.559, 16.07], [-17.564, -26.735, 16.092], [-14.526, -14.706, 16.307], [-9.061, -15.01, 18.612], [-11.153, -16.853, 18.554], [-10.769, -19.619, 18.595], [-10.391, -22.382, 18.616], [-13.582, -15.915, 18.565], [-13.223, -18.672, 18.594], [-12.862, -21.456, 18.597], [-12.487, -24.233, 18.61], [-12.1, -26.991, 18.61], [-15.665, -17.757, 18.592], [-15.302, -20.553, 18.578], [-14.938, -23.3, 18.607], [-14.582, -26.085, 18.619], [-11.52, -14.094, 18.577], [-16.998, -25.161, 18.608], [-16.626, -27.927, 18.562], [-8.523, -13.492, 20.763], [-10.597, -15.341, 20.763], [-10.228, -18.113, 20.763], [-9.859, -20.886, 20.763], [-13.04, -14.416, 20.763], [-12.671, -17.189, 20.763], [-12.302, -19.962, 20.763], [-11.933, -22.734, 20.763], [-11.564, -25.507, 20.763], [-15.115, -16.265, 20.763], [-14.746, -19.038, 20.763], [-14.376, -21.81, 20.763], [-14.007, -24.583, 20.763], [-13.638, -27.356, 20.763], [-16.451, -23.659, 20.763], [-16.082, -26.432, 20.763], [-9.66, -16.573, 22.976], [-11.734, -18.422, 22.976], [-11.365, -21.194, 22.976], [-10.996, -23.967, 22.976], [-14.177, -17.497, 22.976], [-13.808, -20.27, 22.976], [-13.439, -23.043, 22.976], [-13.07, -25.815, 22.976], [-10.029, -13.8, 22.976], [-16.251, -19.346, 22.976], [-15.882, -22.118, 22.976], [-15.513, -24.891, 22.976], [-15.144, -27.664, 22.976], [-12.103, -15.649, 22.976], [-17.588, -26.74, 22.976], [-14.546, -14.724, 22.976]]}, "structure_relaxed_by_DFT": {"cell_angstrom": [[-6.961, 0.0, 0.0], [-2.672, -14.788, 0.0], [0.0, 0.0, 28.477]], "elements": ["Si", "Si", "Si", "Ti", "Ti", "Ti", "Ti", "Ti", "Ti", "Si", "Si", "Si", "Si", "Si", "Si", "Si", "Si", "Si", "Si", "Si", "Si", "Ti", "Ti", "Ti", "Ti", "Ti", "Ti", "Si", "Si", "Si", "Si", "Si", "Si", "Si", "Si", "Si", "Si", "Si", "Si", "Ti", "Ti", "Ti", "Ti", "Ti", "Ti", "Si", "Si", "Si", "Si", "Si", "Si", "Si", "Si", "Si", "Si", "Si", "Si", "Ti", "Ti", "Ti", "Ti", "Ti", "Ti", "Si", "Si", "Si", "Si", "Si", "Si", "Si", "Si", "Si", "Ir", "Ir", "Ir", "Ir", "Ir", "Ir", "Ir", "Ir", "Ir", "Ir", "Ir", "Ir", "Ir", "Ir", "Ir", "Ir", "Ir", "Ir", "Ir", "Ir", "Ir", "Ir", "Ir", "Ir", "Ir", "Ir", "Ir", "Ir", "Ir", "Ir", "Ir", "Ir", "Ir", "Ir", "Ir", "Ir", "Ir", "Ir", "Ir", "Ir", "Ir", "Ir", "Ir", "Ir", "Ir", "Ir", "Ir", "Ir", "Ir", "Ir", "Ir", "Ir", "Ir", "Ir", "Ir", "Ir", "Ir", "Ir", "Ir", "Ir", "Ir", "Ir", "Ir", "Ir"], "positions_angstrom": [[-8.08, -6.868, 5.5], [-7.189, -1.939, 5.5], [-8.971, -11.797, 5.5], [-2.115, -9.245, 5.846], [-1.224, -4.316, 5.846], [-3.006, -14.174, 5.846], [-5.698, -6.085, 6.572], [-4.807, -1.156, 6.572], [-6.589, -11.014, 6.572], [-6.574, -8.467, 6.356], [-5.683, -3.538, 6.356], [-7.465, -13.396, 6.356], [-3.274, -5.237, 7.154], [-2.384, -0.308, 7.154], [-4.165, -10.166, 7.154], [-3.721, -7.691, 7.19], [-2.83, -2.762, 7.19], [-4.612, -12.621, 7.19], [-8.089, -9.425, 8.098], [-7.198, -4.496, 8.098], [-8.98, -14.354, 8.098], [-1.303, -6.878, 8.179], [-0.412, -1.949, 8.179], [-2.194, -11.807, 8.179], [-5.633, -8.614, 8.912], [-4.742, -3.685, 8.912], [-6.524, -13.544, 8.912], [-5.685, -6.065, 9.05], [-4.794, -1.136, 9.05], [-6.576, -10.994, 9.05], [-3.253, -7.779, 9.744], [-2.362, -2.85, 9.744], [-4.144, -12.709, 9.744], [-2.817, -5.313, 9.746], [-1.926, -0.384, 9.746], [-3.708, -10.242, 9.746], [-7.254, -7.06, 10.538], [-6.37, -2.137, 10.531], [-8.161, -12.0, 10.493], [-8.283, -9.423, 10.651], [-7.386, -4.498, 10.674], [-9.179, -14.364, 10.655], [-4.728, -6.254, 11.465], [-3.857, -1.319, 11.458], [-5.619, -11.192, 11.438], [-5.719, -8.625, 11.502], [-4.861, -3.689, 11.519], [-6.662, -13.558, 11.482], [-2.352, -5.422, 12.264], [-1.482, -0.487, 12.192], [-3.244, -10.349, 12.224], [-2.802, -7.881, 12.215], [-1.92, -2.967, 12.202], [-3.7, -12.824, 12.187], [-7.232, -9.622, 13.033], [-6.315, -4.669, 13.186], [-8.104, -14.556, 13.156], [-7.349, -7.054, 13.072], [-6.492, -2.1, 13.062], [-8.263, -12.008, 12.973], [-4.78, -8.902, 13.911], [-3.837, -3.921, 13.899], [-5.675, -13.791, 13.828], [-4.984, -6.36, 14.274], [-4.112, -1.367, 14.38], [-6.155, -11.33, 14.379], [-2.341, -7.896, 14.565], [-1.629, -2.439, 14.527], [-3.476, -12.489, 14.539], [-1.342, -5.082, 14.528], [-0.561, -0.245, 14.501], [-2.208, -10.359, 14.539], [-9.618, -16.604, 16.271], [-11.786, -18.544, 16.318], [-11.342, -21.259, 16.346], [-10.959, -23.939, 16.382], [-14.193, -17.552, 16.288], [-13.812, -20.256, 16.284], [-13.462, -23.043, 16.38], [-13.079, -25.81, 16.395], [-9.959, -13.766, 16.426], [-16.229, -19.318, 16.33], [-15.865, -22.175, 16.061], [-15.482, -24.822, 16.317], [-15.118, -27.629, 16.288], [-12.077, -15.575, 16.086], [-17.559, -26.722, 16.076], [-14.512, -14.692, 16.282], [-9.044, -15.004, 18.579], [-11.135, -16.837, 18.541], [-10.758, -19.607, 18.579], [-10.392, -22.377, 18.583], [-13.574, -15.917, 18.541], [-13.226, -18.668, 18.565], [-12.845, -21.45, 18.57], [-12.478, -24.227, 18.589], [-12.093, -26.981, 18.589], [-15.662, -17.757, 18.569], [-15.299, -20.55, 18.547], [-14.938, -23.303, 18.566], [-14.568, -26.081, 18.586], [-11.514, -14.079, 18.559], [-16.996, -25.176, 18.573], [-16.619, -27.932, 18.52], [-8.522, -13.506, 20.733], [-10.597, -15.354, 20.733], [-10.228, -18.127, 20.733], [-9.858, -20.9, 20.733], [-13.04, -14.43, 20.733], [-12.671, -17.203, 20.733], [-12.302, -19.975, 20.733], [-11.933, -22.748, 20.733], [-11.564, -25.521, 20.733], [-15.114, -16.279, 20.733], [-14.745, -19.051, 20.733], [-14.376, -21.824, 20.733], [-14.007, -24.597, 20.733], [-13.638, -27.369, 20.733], [-16.45, -23.672, 20.733], [-16.081, -26.445, 20.733], [-9.659, -16.587, 22.947], [-11.733, -18.435, 22.947], [-11.364, -21.208, 22.947], [-10.995, -23.98, 22.947], [-14.177, -17.511, 22.947], [-13.808, -20.284, 22.947], [-13.439, -23.056, 22.947], [-13.07, -25.829, 22.947], [-10.028, -13.814, 22.947], [-16.251, -19.359, 22.947], [-15.882, -22.132, 22.947], [-15.513, -24.905, 22.947], [-15.144, -27.678, 22.947], [-12.102, -15.662, 22.947], [-17.587, -26.753, 22.947], [-14.546, -14.738, 22.947]]}, "notes_on_the_results": {"warnings": ["The ceramic itself would cleave for less than the work of adhesion, at 3.91 J/m².", "By PET-MAD's energies of known phases, these two would react, by 0.55 eV an atom. This is their contact before any new phase has grown."]}, "run_times": ["search of a film's placings with PET-MAD (136 atoms): 218 s on 16 vCPUs (AMD EPYC).", "r²SCAN+rVV10 relaxation of a slab, 5 runs (64 to 136 atoms): 33 to 624 s each on 16 vCPUs (AMD EPYC, Intel Xeon)."]}